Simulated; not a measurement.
{"property": "hyperfine couplings of a paramagnetic defect, as ESR and ENDOR would see them", "host": "quartz-type GeO₂", "formula": "GeO2", "defect": "Mg on a site of Ge", "symbol": "Mg_Ge", "charge": 2, "spin_S": "2", "method": "Every coupling is calculated by DFT, and not measured, in the plane-wave PAW program VASP 6.6.1 (a patched build), with the tensors as in Szász, Hornos, Marsman and Gali (Phys. Rev. B 88, 075202). Each is under its method's name: the screened hybrid HSE06; DD-PBE0, an unscreened hybrid with a share of 1/ε∞ = 0.339 of exact exchange (with ε∞ from r²SCAN in our DFT code); the meta-GGA r²SCAN; or the GGA PBEsol. With less exact exchange a trapped carrier tends to spread further. The cell has 126 sites, on r²SCAN's lattice from our DFT code, with the Γ point alone, a cutoff of 405 eV and the PAW files Ge_d_GW, Mg_pv and O. The starting structure and the spin came from an earlier search over sites, shapes and spins, in r²SCAN and HSE06 in our DFT code. HSE06 relaxed it at that spin, aiming at forces under 0.05 eV/Å. Each method was then made self-consistent at that one structure and spin, from HSE06's orbitals. The contact term includes VASP's perturbative term for the core's polarisation at O, which VASP finds with a GGA's potential in every method. It leaves out the frozen core's polarisation at Ge and Mg. No zero-field splitting is given, since this method can't give one for spins on heavier atoms or on separate anions. The calculation is scalar-relativistic, with no spin–orbit coupling, and so has no g shift and no orbital term. It has no vibrations either. Nuclear spins, moments and abundances are from EasySpin's table, after Stone (IAEA INDC(NDS)-0658 and 0650).", "lab_check": "For nuclei other than transition-metal guests' own, the method passed its check against 73 measured couplings of 45 centres: HSE06's median error in a coupling's size was 7%, with 65 within 30%. DD-PBE0's was 7%, r²SCAN's 10% and PBEsol's 19%. HSE06's median error in 16 measured quadrupole couplings' sizes was 8%, and 58 of 71 centres had the point group of their source's model. Signs weren't checked, and many of the measured values were read from abstracts or from others' tables. Another 8 measured centres have no finished calculation.", "known_error": "In tests in HSE06 on a few centres, the largest coupling of the atom with the most spin changed by up to 7% in a cell twice as large (5 centres, in SiC, AlN, Si₃N₄ and HfO₂), by up to 3% with a higher cutoff and finer grids (9 centres), and by under 1% when relaxed further (10). In the first two of those tests, weaker couplings changed by up to 11% and 6%. All of those were at the Γ point. For five more centres in smaller cells of InGaZnO₄, In₂O₃ and ZnO, three of them at a mean-value point, the higher cutoff and finer grids changed none by over 4%. In narrower gaps the spin reaches further, and the errors are larger: for Se⁺ in Si, in PBEsol, 512 sites on a mesh changed the nearest Si's coupling by about 20%, and a weaker one by over a factor of two. Each PAW file was tested on a few small radicals or free ions, against all-electron X2C in PySCF in the same functional, with the coupling's operator by our own code. Each isotope below has VASP's error in a for the worst test with s-like spin, and for the worst with pure p or d spin, whose a comes from polarisation alone, where there was such a test. Those errors are percentages of the all-electron HSE06 value, and a positive one lies on the side away from zero. With p or d spin, much of r²SCAN's and PBEsol's difference from HSE06 in a is this error in the core's treatment, so b and the atoms' spins compare the functionals more fairly. The field gradients weren't tested in that way. Quadrupole couplings of B, Zn, Ga, Ge and In may be somewhat off. Searching 61 defects again, with three times the random moves, found a lower state at 7 of their 183 stable charges (4%).", "definitions": "Couplings are for H = S·A·I, with the state's whole spin S, and include the sign of the isotope's magnetic moment. The isotropic part a is the contact term. The axial part b is half of the dipolar principal value of largest size, so an axial tensor has a + 2b along its axis and a − b across it. At g = 2, 28.0 MHz splits a line by 1 mT. Vzz is the electric field gradient's principal value of largest size, and η is |Vxx − Vyy|/|Vzz|. In the methods other than HSE06, b and Vzz are from the principal values whose axes lie nearest to HSE06's. An atom's spin is the net spin, in electrons, of all the space that is nearer to it than to any other atom, so a vacancy's is shared among its neighbours. The parts by angular momentum are those within its PAW sphere, which misses much of a diffuse orbital and can take in some of a neighbour's. Places are in Å from the defect's middle. They and the axes are in the Cartesian frame of the primitive cell below. A small v is a vacancy.", "notes": ["The search met a lower state, at this charge or another, in which the host had rearranged further or another defect had formed. That state wasn't taken as a start.", "Another state, with Sz = 0, was relaxed too, and in HSE06 lies 0.02 eV above this one, which is too close to tell which is the ground state. That one has opposed spins, and so is a mixture of spin states, whose own energies usually lie further apart.", "In PBEsol the spin on its main atom has another shape than in HSE06, so the electronic state there is probably another one."], "structure_in_HSE06": {"in_words": "One Mg lies between the sites, with 5 O at 2.00 to 2.24 Å. A 4-fold site of Ge is empty, 1.82 Å from the Mg.", "atoms_as_element_x_y_z_spin": ["Mg 0.21 0.67 -0.58 -0.01", "O -0.21 -1.61 1.94 1.04", "O -1.01 -1.02 -0.97 0.94", "O -0.87 0.90 1.11 0.93", "O 1.63 -0.57 0.08 0.90", "O -0.89 1.78 -1.83 0.00", "O 1.17 2.70 -0.61 0.00"]}, "spin_on_all_atoms_by_element": {"HSE06": {"Ge": -0.04, "Mg": -0.01, "O": 4.05}, "DD-PBE0": {"Ge": -0.04, "Mg": -0.01, "O": 4.04}, "r²SCAN": {"Ge": -0.05, "Mg": -0.01, "O": 4.06}, "PBEsol": {"Ge": -0.04, "Mg": -0.01, "O": 4.05}}, "isotopes": {"²⁵Mg": {"I": "5/2", "γ/2π_MHz/T": -2.608, "Q_barn": 0.199, "natural_abundance_percent": 10.0, "tests_on_radicals": {"with s-like spin": {"all_electron_a_in_HSE06_MHz": -177, "VASP's_error_percent": {"HSE06": 0, "r²SCAN": -6, "PBEsol": 0}}, "VASP's_error_in_b_in_HSE06_percent": 1}}, "¹⁷O": {"I": "5/2", "γ/2π_MHz/T": -5.774, "Q_barn": -0.0256, "natural_abundance_percent": 0.038, "tests_on_radicals": {"with s-like spin": {"all_electron_a_in_HSE06_MHz": -275, "VASP's_error_percent": {"HSE06": 3, "r²SCAN": 15, "PBEsol": 6}}, "with pure p spin": {"all_electron_a_in_HSE06_MHz": -58.8, "VASP's_error_percent": {"HSE06": 5, "r²SCAN": 69, "PBEsol": 19}}, "VASP's_error_in_b_in_HSE06_percent": 2}}, "⁷³Ge": {"I": "9/2", "γ/2π_MHz/T": -1.49, "Q_barn": -0.19, "natural_abundance_percent": 7.73, "tests_on_radicals": {"with s-like spin": {"all_electron_a_in_HSE06_MHz": -209, "VASP's_error_percent": {"HSE06": -3, "r²SCAN": -4, "PBEsol": 0}}, "with pure p spin": {"all_electron_a_in_HSE06_MHz": -60.2, "VASP's_error_percent": {"HSE06": -12, "r²SCAN": -18, "PBEsol": 1}}, "VASP's_error_in_b_in_HSE06_percent": -1}}}, "about_the_shells": "No symmetry was imposed on the runs. The approximate point group has those of the crystal's operations that keep the nearby atoms within 0.07 Å (0.2 Å in a flexible network, if its bonds match), and the main spins and their couplings within 15%, in HSE06 or on a mesh if one was run. Spins and tensors are averaged over it, since the supercell and its k-point often have less symmetry than the defect. Where they split like nuclei by more than that, the group found is too low. A shell is the nuclei of one element that lie about as far from the defect's middle and whose principal values match within about 5% of the largest, by symmetry or by chance. Its values are their mean, and its place, neighbours and axis are those of one of them. Only the defect's own atoms, those with the most spin and the most strongly coupled are given, and none that lies nearly as close to the defect's image in the next cell. The values are for one frozen structure, whose spin can be gathered on fewer atoms than ESR finds. A real centre that hops or tunnels between like distortions shows their average, and one on another of the host's sites may differ.", "approximate_point_group": "C1", "shells": [{"nucleus": "²⁵Mg", "count": 1, "role": "the defect's own", "place_Å": "0.21 0.67 -0.58", "from_the_nearest_atom_with_the_most_spin_Å": 3.42, "neighbours": "5 O at 2.00 to 2.24 Å", "spin_on_each_atom": {"HSE06": -0.007, "DD-PBE0": -0.007, "r²SCAN": -0.01, "PBEsol": -0.008}, "spin_in_its_sphere_in_HSE06": {"s": -0.004, "p": -0.004}, "isotropic_a_MHz": {"HSE06": 2.25, "DD-PBE0": 2.29, "r²SCAN": 2.2, "PBEsol": 2.06}, "axial_b_MHz": {"HSE06": 0.05, "DD-PBE0": 0.05, "r²SCAN": 0.04, "PBEsol": 0.03}, "principal_values_in_HSE06_MHz": [2.35, 2.25, 2.17], "quadrupole_coupling_eQVzz/h_MHz": {"HSE06": -12.2, "DD-PBE0": -12.1, "r²SCAN": -12.4, "PBEsol": -11.9}, "η_in_HSE06": 0.29}, {"nucleus": "¹⁷O", "count": 1, "role": "the one with the most spin in HSE06", "place_Å": "-0.21 -1.61 1.94", "neighbours": "1 Ge at 1.80 Å", "spin_on_each_atom": {"HSE06": 1.041, "DD-PBE0": 1.028, "r²SCAN": 1.075, "PBEsol": 1.079}, "spin_in_its_sphere_in_HSE06": {"s": 0.016, "p": 0.811}, "isotropic_a_MHz": {"HSE06": -16.4, "DD-PBE0": -17.7, "r²SCAN": -32.1, "PBEsol": -9.05}, "core's_part_of_a_in_HSE06_MHz": 32.2, "axial_b_MHz": {"HSE06": -33.2, "DD-PBE0": -33.7, "r²SCAN": -31.7, "PBEsol": -20.6}, "principal_values_in_HSE06_MHz": [-82.7, 19.5, 14.1], "axis_of_b_in_HSE06": "0.52 0.55 0.66", "quadrupole_coupling_eQVzz/h_MHz": {"HSE06": -14.5, "DD-PBE0": -14.8, "r²SCAN": -13.8, "PBEsol": -7.5}, "η_in_HSE06": 0.82}, {"nucleus": "¹⁷O", "count": 3, "place_Å": "-1.01 -1.02 -0.97", "from_the_nearest_atom_with_the_most_spin_Å": 3.07, "neighbours": "1 Ge at 1.82 Å and 1 Mg at 2.13 Å", "spin_on_each_atom": {"HSE06": 0.924, "DD-PBE0": 0.946, "r²SCAN": 0.872, "PBEsol": 0.754}, "spin_in_its_sphere_in_HSE06": {"s": 0.013, "p": 0.728}, "isotropic_a_MHz": {"HSE06": -12.6, "DD-PBE0": -14.4, "r²SCAN": -25.6, "PBEsol": -6.99}, "core's_part_of_a_in_HSE06_MHz": 28.8, "axial_b_MHz": {"HSE06": -33.6, "DD-PBE0": -34.3, "r²SCAN": -31.8, "PBEsol": -22.2}, "principal_values_in_HSE06_MHz": [-79.9, 21.8, 20.3], "axis_of_b_in_HSE06": "-0.19 0.05 0.98", "quadrupole_coupling_eQVzz/h_MHz": {"HSE06": -14.4, "DD-PBE0": -14.9, "r²SCAN": -13.3, "PBEsol": -8.05}, "η_in_HSE06": 0.69}, {"nucleus": "¹⁷O", "count": 1, "place_Å": "-0.30 -1.68 -3.62", "from_the_nearest_atom_with_the_most_spin_Å": 5.56, "neighbours": "2 Ge at 1.75 to 1.76 Å", "spin_on_each_atom": {"HSE06": 0.027, "DD-PBE0": 0.021, "r²SCAN": 0.04, "PBEsol": 0.055}, "spin_in_its_sphere_in_HSE06": {"s": 0.002, "p": 0.024}, "isotropic_a_MHz": {"HSE06": -3.95, "DD-PBE0": -3.71, "r²SCAN": -5.04, "PBEsol": -4.02}, "core's_part_of_a_in_HSE06_MHz": 0.93, "axial_b_MHz": {"HSE06": -1.28, "DD-PBE0": -1.05, "r²SCAN": -1.8, "PBEsol": -2.21}, "principal_values_in_HSE06_MHz": [-6.51, -2.69, -2.65], "axis_of_b_in_HSE06": "-0.24 0.39 0.89", "quadrupole_coupling_eQVzz/h_MHz": {"HSE06": -7.17, "DD-PBE0": -7.26, "r²SCAN": -6.81, "PBEsol": -6.75}, "η_in_HSE06": 0.72}, {"nucleus": "⁷³Ge", "count": 1, "place_Å": "0.73 -3.04 2.47", "from_the_nearest_atom_with_the_most_spin_Å": 1.8, "neighbours": "4 O at 1.74 to 1.80 Å", "spin_on_each_atom": {"HSE06": -0.007, "DD-PBE0": -0.007, "r²SCAN": -0.01, "PBEsol": -0.01}, "spin_in_its_sphere_in_HSE06": {"s": -0.007, "p": -0.013, "d": 0.008}, "isotropic_a_MHz": {"HSE06": 6.12, "DD-PBE0": 6.15, "r²SCAN": 6.57, "PBEsol": 7.15}, "axial_b_MHz": {"HSE06": 0.05, "DD-PBE0": 0.07, "r²SCAN": 0.05, "PBEsol": -0.04}, "principal_values_in_HSE06_MHz": [6.22, 6.1, 6.04], "axis_of_b_in_HSE06": "-0.60 0.77 0.21", "quadrupole_coupling_eQVzz/h_MHz": {"HSE06": -15.3, "DD-PBE0": -15.1, "r²SCAN": -15.6, "PBEsol": -14.1}, "η_in_HSE06": 0.76}, {"nucleus": "¹⁷O", "count": 1, "place_Å": "-2.86 2.57 1.89", "from_the_nearest_atom_with_the_most_spin_Å": 4.94, "neighbours": "2 Ge at 1.72 to 1.75 Å", "spin_on_each_atom": {"HSE06": 0.053, "DD-PBE0": 0.042, "r²SCAN": 0.076, "PBEsol": 0.102}, "spin_in_its_sphere_in_HSE06": {"p": 0.05}, "isotropic_a_MHz": {"HSE06": 0.58, "DD-PBE0": 0.29, "r²SCAN": -0.4, "PBEsol": 0.24}, "core's_part_of_a_in_HSE06_MHz": 2.12, "axial_b_MHz": {"HSE06": -2.59, "DD-PBE0": -2.14, "r²SCAN": -3.46, "PBEsol": -4.02}, "principal_values_in_HSE06_MHz": [-4.6, 3.18, 3.15], "axis_of_b_in_HSE06": "0.73 -0.52 -0.45", "quadrupole_coupling_eQVzz/h_MHz": {"HSE06": -8.05, "DD-PBE0": -8.17, "r²SCAN": -7.62, "PBEsol": -7.42}, "η_in_HSE06": 0.58}, {"nucleus": "⁷³Ge", "count": 1, "place_Å": "-1.90 1.30 2.56", "from_the_nearest_atom_with_the_most_spin_Å": 3.42, "neighbours": "4 O at 1.72 to 1.82 Å", "spin_on_each_atom": {"HSE06": -0.011, "DD-PBE0": -0.011, "r²SCAN": -0.013, "PBEsol": -0.01}, "spin_in_its_sphere_in_HSE06": {"s": -0.006, "p": -0.014, "d": 0.003}, "isotropic_a_MHz": {"HSE06": 4.29, "DD-PBE0": 4.28, "r²SCAN": 4.47, "PBEsol": 4.46}, "axial_b_MHz": {"HSE06": 0.08, "DD-PBE0": 0.09, "r²SCAN": 0.1, "PBEsol": 0.06}, "principal_values_in_HSE06_MHz": [4.46, 4.26, 4.17], "axis_of_b_in_HSE06": "-0.29 -0.03 0.96", "quadrupole_coupling_eQVzz/h_MHz": {"HSE06": -41.7, "DD-PBE0": -43.8, "r²SCAN": -37.3, "PBEsol": -31.3}, "η_in_HSE06": 0.19}, {"nucleus": "⁷³Ge", "count": 1, "place_Å": "-2.79 -1.04 -1.38", "from_the_nearest_atom_with_the_most_spin_Å": 4.24, "neighbours": "4 O at 1.72 to 1.82 Å", "spin_on_each_atom": {"HSE06": -0.008, "DD-PBE0": -0.008, "r²SCAN": -0.011, "PBEsol": -0.007}, "spin_in_its_sphere_in_HSE06": {"s": -0.005, "p": -0.013, "d": 0.004}, "isotropic_a_MHz": {"HSE06": 4.14, "DD-PBE0": 4.19, "r²SCAN": 4.23, "PBEsol": 4.45}, "axial_b_MHz": {"HSE06": 0.1, "DD-PBE0": 0.11, "r²SCAN": 0.1, "PBEsol": 0.04}, "principal_values_in_HSE06_MHz": [4.34, 4.08, 4.0], "axis_of_b_in_HSE06": "0.96 0.01 0.29", "quadrupole_coupling_eQVzz/h_MHz": {"HSE06": -38.7, "DD-PBE0": -40.5, "r²SCAN": -34.6, "PBEsol": -29.1}, "η_in_HSE06": 0.32}], "agreement_between_methods": {"about": "Each is against HSE06. The overlap is 1 − Σ|s − s′|/Σ(|s| + |s′|) over all atoms, and is 1 where their spins are the same. The counts and the mean are over the shells above that have a principal value of 5 MHz or more in HSE06, and the mean is of the changes' sizes, in the principal value whose axis lies nearest to that of HSE06's largest.", "DD-PBE0": {"overlap_of_the_atoms'_spins": 0.98, "shells_with_the_same_sign_of_a": "4 of 4", "same_strongest_shell": true, "mean_change_in_the_largest_principal_value_percent": 5}, "r²SCAN": {"overlap_of_the_atoms'_spins": 0.96, "shells_with_the_same_sign_of_a": "4 of 4", "same_strongest_shell": true, "mean_change_in_the_largest_principal_value_percent": 17}, "PBEsol": {"overlap_of_the_atoms'_spins": 0.87, "shells_with_the_same_sign_of_a": "4 of 4", "same_strongest_shell": false, "mean_change_in_the_largest_principal_value_percent": 30}}, "host_crystal": {"space_group": "P3_121", "primitive_cell_Å": ["4.9873 0.0000 0.0000", "-2.4936 4.3191 0.0000", "0.0000 0.0000 5.6746"], "supercell_matrix": [[0, 1, -2], [2, -1, 0], [-3, -2, 0]], "nearest_image_Å": 12.4}, "run_times": ["a rough start in PBEsol or PBEsol+U, an HSE06 relaxation, and the couplings in HSE06 and then in the three other methods, in VASP (126 atoms): 7,670 s on 16 vCPUs (Intel Xeon).", "a rough start in PBEsol or PBEsol+U and an HSE06 relaxation of the other state, in VASP (126 atoms): 4,354 s on 16 vCPUs (Intel Xeon)."]}